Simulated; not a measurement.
{"material": "amorphous Al₅₅Si₂₉Na₁₆ oxide", "nominal_atomic_percent": {"Al": 22.13, "Na": 6.44, "O": 59.76, "Si": 11.67}, "how_its_cells_were_made": "The learned potential PET-MAD-S 1.6 cooled 6 melts of about 102 atoms (starting temperature 3700 to 4300 K) at 81 to 94 K/ps, with its pressure corrected to DFT's, to 45% of their starting temperature, and then to 300 K in a few ps. VASP, in r²SCAN+rVV10 without spin, then relaxed each glass's atoms and volume at 0 K. Springs kept the hot anions from pairing. So fast a quench leaves more disorder than a real glass has, and the composition may really crystallise or unmix.", "cell": "Number 3 of 6. One cell's values scatter about the glass's.", "atoms_in_the_cell": {"Al": 23, "Na": 7, "O": 62, "Si": 12}, "structure": {"method": "A learned potential's quench, last relaxed in r²SCAN+rVV10 by our DFT code.", "cubic_cell_side_angstrom": 11.064, "positions_angstrom": {"Al": [[5.76, 5.45, 6.79], [7.38, 2.58, 10.49], [0.89, 6.09, 5.56], [5.64, 4.45, 10.8], [3.86, 6.15, 0.72], [3.47, 5.52, 8.83], [3.35, 11.06, 2.7], [8.48, 5.11, 1.37], [4.09, 3.13, 2.29], [2.53, 8.04, 1.68], [9.37, 1.03, 8.35], [5.36, 9.43, 2.15], [4.72, 2.8, 8.29], [7.27, 10.05, 8.22], [9.99, 7.22, 10.66], [5.34, 2.76, 5.12], [1.46, 1.5, 1.16], [1.78, 1.21, 9.01], [3.41, 5.78, 3.81], [1.41, 3.51, 3.78], [6.39, 1.13, 3.22], [10.62, 2.74, 9.93], [10.0, 9.25, 7.3]], "Na": [[7.75, 4.81, 4.32], [10.98, 3.18, 6.73], [5.24, 8.14, 10.18], [6.45, 8.67, 5.4], [1.58, 8.32, 9.59], [0.3, 9.61, 4.36], [10.86, 6.5, 2.82]], "O": [[8.88, 2.01, 9.74], [7.99, 6.92, 5.06], [0.06, 6.67, 9.44], [4.49, 4.54, 7.76], [9.17, 3.92, 2.63], [5.82, 9.89, 0.54], [8.48, 1.62, 6.98], [3.56, 9.37, 2.17], [1.24, 2.33, 5.03], [9.23, 7.56, 7.35], [0.75, 5.46, 7.12], [3.16, 9.07, 6.56], [2.8, 6.4, 2.3], [5.28, 7.08, 1.26], [3.13, 1.63, 1.84], [6.84, 8.39, 8.25], [5.07, 6.13, 3.72], [0.02, 1.46, 8.45], [1.12, 1.92, 10.58], [10.74, 7.25, 5.09], [6.74, 10.69, 6.7], [0.64, 9.23, 7.26], [6.31, 8.39, 3.14], [2.26, 0.09, 4.03], [2.0, 4.88, 9.42], [8.38, 10.52, 0.45], [5.78, 2.1, 7.07], [6.73, 0.03, 9.48], [10.03, 9.97, 2.37], [3.83, 1.89, 5.24], [4.67, 5.76, 10.13], [3.01, 7.01, 8.04], [1.2, 10.83, 1.25], [6.75, 1.58, 4.92], [2.91, 7.52, 0.07], [2.22, 10.52, 8.87], [4.4, 4.33, 1.04], [5.11, 11.03, 3.0], [10.78, 8.81, 0.01], [1.95, 0.38, 6.55], [5.92, 4.31, 5.51], [10.62, 4.07, 8.83], [9.08, 10.33, 8.31], [3.19, 2.11, 8.61], [7.35, 4.22, 0.22], [2.64, 6.65, 5.32], [6.74, 1.43, 0.62], [5.02, 7.03, 6.37], [7.34, 5.91, 2.41], [7.15, 5.81, 7.81], [9.73, 1.39, 1.71], [0.68, 2.76, 2.29], [0.71, 4.98, 4.26], [8.44, 7.17, 9.83], [5.83, 3.07, 9.69], [7.78, 0.16, 2.95], [9.71, 6.26, 0.99], [3.09, 4.02, 3.48], [5.5, 2.67, 3.18], [9.38, 9.3, 5.65], [0.97, 8.45, 2.31], [10.16, 3.56, 0.35]], "Si": [[7.0, 1.19, 6.48], [3.5, 7.46, 6.58], [0.58, 5.31, 8.75], [6.08, 6.84, 2.68], [2.05, 10.03, 7.33], [7.88, 7.13, 8.34], [10.13, 2.95, 1.81], [0.19, 9.53, 1.37], [8.92, 11.05, 1.89], [6.87, 10.98, 0.01], [9.25, 7.66, 5.58], [2.39, 1.19, 5.22]]}}, "density": {"method": "The volume that VASP's r²SCAN+rVV10 gave after the learned potential's quench.", "known_error": "It was 4% from the measured density (root mean square) in 45 oxide glasses and dense films.", "g_per_cm3": 2.59}, "thermal_conductivity": {"method": "Calculated by the harmonic theory of Allen and Feldman, in r²SCAN+rVV10 without spin, by our plane-wave PAW DFT code. That relaxed the cell's atoms again at its volume, to 0.003 eV/Å, and found its force constants by perturbation theory, at 500 eV and Γ. They were interpolated to 4×4×4 wavevectors, with the long-ranged forces of the Born charges. A mode's diffusivity sums its couplings to the others by the heat flux, and we gave that sum's delta function a Gaussian's standard deviation of 1.3 meV, which is four spacings of the lower half of the modes. The modes have Bose–Einstein statistics, and the structure is frozen at every temperature. Anharmonicity, the long free paths of sound waves, any electrons' heat and a film's interfaces are left out.", "known_error": "It usually reads low, and it failed its check on films. For about 55 bulk oxide glasses at room temperature, it gave a median 0.8 of the measured value, and 0.65 to 1.1 for eight in ten. About a quarter of those were measured as diffusivities, which we multiplied by our own heat capacities. For 19 oxide and nitride films the median was 0.8 too, but that range was 0.5 to 1.6, and it predicted the changes between one laboratory's films no better than assuming none. In–Zn and In–Ga–Zn oxides read 0.45 to 0.75, and no oxide of Hf or Zr could be checked. Other temperatures are nearly unchecked, and the cold values can be much lower still, as Si₃N₄'s was at 100 K.", "cautions": ["Some of these results are doubtful; see the notes after them."], "at_300_k_w_per_m_k": 1.02, "along_x_y_and_z_at_300_k_w_per_m_k": [1.04, 1.09, 0.92], "by_temperature_w_per_m_k": {"100 K": 0.481, "150 K": 0.689, "200 K": 0.836, "250 K": 0.94, "300 K": 1.02, "400 K": 1.12, "500 K": 1.18, "600 K": 1.22}, "notes_on_the_results": {"cautions": ["In this cell, some interpolated modes away from Γ are imaginary, and are left out."]}}, "dielectric_response": {"method": "Perturbation theory in r²SCAN+rVV10 by our DFT code, on a shifted 2×2×2 mesh, with the ions' part from the harmonic modes at Γ. One soft mode can dominate that part in a cell.", "known_error": "These weren't themselves checked against measurements. In 356 oxide cells both constants were a median 2% above those of a method in VASP, whose static constant erred by about 25% against measured oxides. That one was 1.6 to 1.8 times too high for five of nine films with much La or Zr, and only 0.4 to 0.6 of the four highest measured constants, those of Nb₂O₅, SrTa₂O₆, LaLuO₃ and a bismuth borate.", "electronic_dielectric_constant": 2.4, "static_dielectric_constant": 6.64, "mean_born_charges_e": {"Al": 2.63, "Na": 1.09, "O": -1.68, "Si": 3.01}}, "run_times": ["r²SCAN+rVV10 relaxation, perturbation theory with a field and Allen–Feldman sums in our DFT code (104 atoms): 394 s on 16 vCPUs (AMD EPYC)."]}